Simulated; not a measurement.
{"material": "amorphous Bi₆₁Ta₃₉ oxide", "family": "optical oxide films and glasses", "design": {"base": "Bi", "second": "Ta", "second_percent": 39, "third": null, "third_percent": 0, "fourth": null, "fourth_percent": 0}, "nominal_atomic_percent": {"Bi": 21.11, "O": 65.4, "Ta": 13.49}, "method": "One cell of this glass, which learned potentials quenched from the melt and DFT then relaxed. One cell's values scatter about the glass's. Springs kept the hot anions from pairing. So fast a quench leaves more disorder than a real glass has, and the composition may really crystallise or unmix. VASP then calculated the cells in r²SCAN+rVV10 at one k-point, without spin. A learned potential proposes how the ions follow a strain or a field, and directions in which it slides are pinned. That can leave one cell's modulus a fifth too high. The moduli are Voigt's averages, an upper bound. Neighbours are counted within 1.32 times the cation's usual distance to its three nearest anions, and their means are over the cations. The mean bond length averages each kind of bond's median. The formation energy is from the elements' crystals and molecules, with no correction. The electrons' responses are plain r²SCAN's. The spectrum is of independent electrons on a finer mesh, with the empty bands raised by HSE06's shift. Tauc's line is fitted where α is 30,000 to 200,000 per cm, and no gap is given where it ends well below the cells' lowest transitions. The index is at 633 nm, from ε∞ in a finite field, with that spectrum's dispersion.", "check_against_measurements": {"summary": "Against measurements on dense films and bulk glasses of oxides and oxynitrides, this method's mean error, and its root-mean-square error in a change, were: density 1% low and 5% (45 cases); Young's modulus 18% low and 21% (29 cases); index 1% high and 3% (34 cases); dielectric constant κ 3% low and 37% (76 cases); Tauc gap 13% low and 23% (31 cases, and 1 with no value). Over amorphous materials of all sorts, they were 1% high and 2% for 50 bond lengths, and 1% high and 13% for 53 coordination numbers. No formation energy or thermal conductivity was compared.", "properties": {"density": {"bar": "met", "least_change_taken_as_resolved": "12%"}, "Young's modulus": {"bar": "missed, with an error in a change of 21% (23% among films), against a bar of 11% and 64% for predicting no change", "least_change_taken_as_resolved": "26%"}, "refractive index": {"bar": "missed, with an error in a change of 4.1% among films, against a bar of 3.5% and 19% for predicting no change", "least_change_taken_as_resolved": "7%"}, "dielectric constant κ": {"bar": "missed, with an error in a change of 37% (45% among films), against a bar of 15% and 90% for predicting no change", "least_change_taken_as_resolved": "57%"}, "Tauc gap": {"bar": "missed, with an error in a change of 23%, against a bar of 9% and 39% for predicting no change", "least_change_taken_as_resolved": "26%"}, "mean bond length": {"bar": "missed, with an error in a change of 2.7% among films, against a bar of 2% and 22% for predicting no change", "least_change_taken_as_resolved": "4%"}, "mean coordination number": {"bar": "missed, with an error in a change of 13% (15% among films), against a bar of 10% and 69% for predicting no change", "least_change_taken_as_resolved": "17%"}}}, "atoms_in_the_cell": {"Bi": 21, "O": 64, "Ta": 13}, "density_g_per_cm3": 7.446, "youngs_modulus_gpa": 46.898, "mean_coordination": 5.265, "mean_bond_length_angstrom": 2.152, "formation_energy_ev_per_atom": -2.092, "bulk_modulus_gpa": 34.2, "shear_modulus_gpa": 18.443, "failures": [], "structure_from_the_learned_potential": {"cubic_cell_side_angstrom": 12.203, "positions_angstrom": {"Bi": [[11.149, 5.242, 10.058], [11.253, 0.919, 4.962], [0.961, 10.994, 9.15], [5.759, 8.632, 4.422], [9.631, 8.872, 9.234], [8.96, 4.724, 3.52], [4.407, 1.381, 9.818], [2.151, 2.842, 4.581], [6.864, 6.172, 9.512], [3.593, 10.885, 6.57], [8.325, 3.899, 11.411], [2.563, 7.25, 5.319], [8.101, 9.288, 0.042], [11.621, 1.598, 10.88], [1.402, 2.312, 7.994], [1.796, 10.529, 3.543], [8.839, 3.801, 7.259], [11.453, 9.569, 5.95], [2.332, 3.083, 0.857], [3.46, 8.327, 1.338], [0.734, 6.17, 2.49]], "O": [[10.022, 9.056, 4.465], [4.022, 9.006, 5.619], [3.704, 4.401, 4.743], [3.51, 1.003, 11.7], [10.296, 0.954, 0.287], [5.641, 11.053, 6.977], [7.508, 1.604, 11.513], [3.752, 6.591, 0.106], [8.273, 11.507, 8.051], [8.47, 6.86, 4.22], [10.207, 9.202, 11.622], [10.047, 4.234, 5.305], [0.864, 11.6, 11.249], [1.601, 4.294, 2.424], [11.194, 8.627, 1.828], [2.546, 0.742, 9.05], [4.81, 5.731, 9.505], [7.715, 11.064, 10.482], [0.151, 11.293, 4.617], [8.337, 8.425, 1.953], [4.364, 4.084, 11.621], [10.46, 6.176, 2.77], [0.569, 5.938, 4.616], [4.8, 4.116, 2.039], [10.321, 3.29, 10.69], [10.365, 11.503, 6.274], [3.474, 10.22, 0.01], [2.68, 7.131, 3.139], [6.703, 5.692, 11.825], [10.58, 6.796, 5.937], [12.06, 0.475, 8.302], [3.299, 11.517, 4.606], [5.045, 6.735, 4.809], [2.029, 12.108, 1.786], [8.392, 11.175, 0.82], [8.098, 6.12, 7.254], [2.109, 6.423, 9.733], [10.215, 3.412, 2.024], [7.492, 4.075, 9.444], [1.441, 8.493, 0.879], [10.703, 4.586, 7.846], [1.23, 8.854, 4.897], [0.631, 3.629, 5.913], [10.994, 10.433, 8.786], [1.627, 8.835, 7.802], [11.161, 7.399, 8.958], [6.684, 4.359, 4.326], [6.649, 9.031, 8.951], [3.073, 3.576, 8.975], [0.613, 8.796, 10.41], [9.245, 5.799, 10.595], [10.116, 0.726, 3.194], [9.46, 8.842, 7.12], [11.722, 6.66, 11.983], [1.763, 4.255, 11.421], [7.1, 8.501, 5.926], [0.699, 6.183, 7.388], [9.861, 0.434, 10.025], [0.236, 1.908, 3.324], [9.762, 1.767, 7.418], [5.154, 11.634, 9.626], [2.422, 1.611, 6.368], [5.576, 6.468, 2.228], [0.358, 2.123, 0.623]], "Ta": [[8.678, 7.438, 6.086], [8.606, 0.17, 11.534], [11.089, 1.833, 1.971], [11.743, 5.301, 6.136], [9.831, 7.967, 2.95], [3.244, 4.908, 10.226], [2.475, 11.743, 0.073], [0.904, 7.544, 8.85], [5.156, 5.428, 0.661], [10.032, 0.036, 8.021], [11.952, 8.413, 12.157], [5.136, 5.106, 3.763], [6.57, 10.796, 8.66]]}}, "structure_relaxed_by_dft": {"cubic_cell_side_angstrom": 12.008, "positions_angstrom": {"Bi": [[11.073, 5.129, 9.699], [11.319, 1.092, 5.402], [0.86, 10.769, 8.989], [5.716, 8.606, 3.637], [9.408, 8.605, 8.93], [8.918, 4.332, 3.316], [4.202, 0.992, 10.158], [2.462, 2.748, 4.428], [6.764, 6.311, 9.146], [3.556, 11.428, 6.902], [8.239, 4.08, 11.174], [2.209, 7.087, 4.408], [7.881, 9.199, 0.027], [11.464, 1.515, 10.735], [1.605, 2.421, 7.92], [2.021, 10.651, 3.846], [8.539, 3.754, 7.168], [11.315, 9.483, 5.882], [2.876, 2.8, 0.832], [3.141, 8.39, 1.256], [0.363, 5.163, 1.874]], "O": [[9.828, 8.661, 4.313], [3.418, 8.764, 3.452], [3.781, 4.556, 4.564], [3.026, 0.541, 11.789], [10.259, 1.002, 0.551], [5.629, 11.506, 7.449], [7.534, 1.87, 11.874], [3.684, 6.423, 11.799], [8.211, 10.862, 8.362], [8.421, 6.434, 3.934], [9.937, 9.103, 11.298], [10.054, 3.911, 5.059], [0.387, 11.341, 11.03], [1.964, 3.794, 2.51], [11.011, 8.39, 1.64], [2.388, 0.762, 9.114], [4.736, 5.779, 9.195], [7.224, 11.288, 10.663], [0.578, 11.333, 5.623], [8.108, 8.223, 1.888], [4.645, 4.066, 11.368], [10.174, 5.854, 2.265], [0.341, 5.597, 4.103], [5.089, 4.268, 1.966], [10.134, 3.291, 10.528], [10.027, 11.462, 6.24], [2.939, 10.759, 1.665], [1.96, 6.899, 2.261], [6.695, 6.077, 11.52], [10.359, 6.517, 5.772], [11.632, 0.613, 8.413], [3.886, 11.039, 4.917], [5.056, 6.886, 4.623], [0.216, 11.466, 1.958], [8.308, 10.983, 1.026], [7.809, 6.156, 6.975], [2.015, 6.276, 9.483], [11.059, 3.231, 2.153], [7.468, 4.081, 9.165], [1.301, 9.334, 0.444], [10.579, 4.355, 7.605], [0.911, 8.786, 4.442], [0.941, 3.485, 5.771], [10.796, 10.195, 8.524], [1.527, 8.801, 7.402], [11.029, 7.201, 8.534], [6.768, 4.352, 4.338], [6.415, 8.806, 9.065], [3.129, 3.57, 8.89], [0.569, 8.669, 9.979], [9.213, 5.895, 10.243], [10.171, 0.875, 3.569], [9.213, 8.698, 6.852], [11.805, 6.654, 11.663], [1.964, 4.079, 11.42], [7.044, 8.518, 5.286], [0.791, 6.061, 6.962], [9.65, 0.39, 10.137], [0.746, 1.445, 3.668], [9.096, 1.688, 7.636], [4.65, 10.967, 9.89], [2.892, 1.496, 6.516], [5.369, 6.745, 2.103], [0.991, 1.509, 0.82]], "Ta": [[8.474, 7.379, 5.712], [8.504, 0.355, 11.721], [11.392, 1.37, 2.238], [11.548, 5.095, 5.799], [9.673, 7.665, 2.74], [3.3, 4.962, 10.132], [1.537, 11.489, 0.618], [0.933, 7.393, 8.404], [5.184, 5.578, 0.508], [9.72, 11.995, 8.047], [11.709, 8.446, 11.789], [5.27, 5.202, 3.704], [6.347, 10.623, 8.992]]}}, "run_times": ["melt and quench on the learned potential PET-MAD-S 1.6, 6 runs (98 to 104 atoms): 3,955 to 10,203 s each on 4 vCPUs (AMD EPYC, Intel Xeon).", "r²SCAN+rVV10 relaxation in VASP, 6 runs (98 to 104 atoms): 456 to 6,449 s each on 16 vCPUs (AMD EPYC, Intel Xeon).", "r²SCAN response to a field in VASP, 3 runs (98 to 99 atoms): 2,312 to 3,804 s each on 16 vCPUs (AMD EPYC, Intel Xeon).", "r²SCAN response to a field in VASP (again, by damped steps, as the Born charges had missed their sum rule), with no result, 2 runs: 3,888 to 4,682 s each on 16 vCPUs (AMD EPYC).", "r²SCAN+rVV10 elastic constants in VASP, 5 runs (98 to 104 atoms): 596 to 2,002 s each on 16 vCPUs (AMD EPYC, Intel Xeon).", "HSE06 levels in VASP, 4 runs (98 to 99 atoms): 241 to 803 s each on 16 vCPUs (AMD EPYC, Intel Xeon).", "r²SCAN optical spectrum in VASP, 4 runs (98 to 99 atoms): 518 to 927 s each on 16 vCPUs (AMD EPYC, Intel Xeon).", "r²SCAN response to a field in VASP (again, by damped steps, as the Born charges had missed their sum rule) (98 atoms): 1,764 s on 16 vCPUs (Intel Xeon).", "r²SCAN+rVV10 elastic constants in VASP, with no result: 1,018 s on 16 vCPUs (Intel Xeon).", "r²SCAN+rVV10 force constants in VASP (99 atoms): 659 s on 16 vCPUs (AMD EPYC).", "r²SCAN response to a field in VASP, with no result: 7,676 s on 16 vCPUs (AMD EPYC)."]}